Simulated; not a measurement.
{"formula": "K2InNpBr8", "space_group": "P2/m", "property": "effective masses", "method": {"name": "r²SCAN+rVV10 without spin–orbit coupling or phonons, as the bare bands' conductivity masses, averaged over each edge's carriers at 300 K", "program": "The DFT code and BoltzTraP2 26.3.1"}, "notes": ["A carrier's mass is the harmonic mean over directions.", "The distance to the next band is the least at one k-point, among the states within 0.1 eV of the edge.", "A density-of-states mass is that of one band with both spins which would hold as many carriers.", "The moments are held in their order, which a real crystal may have lost at 300 K. Another order, even of nearly the same energy, can halve or double a heavy mass.", "Values are capped at 50 mₑ. A heavier mass is only rough, and the interpolation's noise can make it far too light.", "In reality an actinide's 5f bands are much changed by spin–orbit coupling and by correlation, which are left out, so the figures for any edge that is made of them are only a rough guide.", "Coordinates of k are in the reciprocal axes of the conventional cell.", "The remaining notes are on the crystal's structure and ground state.", "A partly filled 5f shell has several states in r²SCAN, and a calculation can end in one that is up to 0.1 eV per atom above the lowest, with another gap and another ranking of the magnetic orders.", "The ground state's moments on neptunium are the spins alone, without the orbital moments that spin–orbit coupling brings. The real moments on neptunium, and their order, may be quite different, or they may vanish.", "r²SCAN puts the filled 5f levels of neptunium too high and the empty ones too low, so the real gap may be much wider than r²SCAN's, as it was by 1.5 to 2 eV in our tests of three dioxides.", "With spin–orbit coupling a gap in r²SCAN+rVV10 is usually too narrow, so it needn't be nearer the real one than the gap without.", "r²SCAN+rVV10 can choose the wrong magnetic order, or give one to a crystal that really has none."], "caution": "Some of these results are doubtful; see the notes after them.", "structure": {"cell": {"a": 6.947, "b": 8.605, "c": 7.136, "beta": 92.57}, "sites": [["K", "2i", 0, 0.2403, 0], ["In", "1g", 0.5, 0, 0.5], ["Np", "1h", 0.5, 0.5, 0.5], ["Br", "2m", 0.307, 0, 0.182], ["Br", "2n", 0.2793, 0.5, 0.1565], ["Br", "4o", 0.2671, 0.2361, 0.6271]], "relaxed_in": "r²SCAN+rVV10", "starting_structure": "a calculated one from the Alexandria database"}, "values": {"electron_mass_mₑ": 0.85, "electron_masses_by_direction_mₑ": {"along b": 0.43, "at 14° from [101]": 1.2, "at 12° from [10−1]": 3.0}, "electron_density_of_states_mass_mₑ": 0.62, "effective_density_of_conduction_states_at_300_K_per_cm3": 1.2e+19, "conduction_bottom_at": "Γ", "distance_to_the_next_conduction_band_of_its_spin_eV": 0.75, "distance_to_the_conduction_bottom_of_the_other_spin_eV": 0.11, "hole_mass_mₑ": 27, "hole_masses_by_direction_mₑ": {"at 6° from [101]": 10, "at 8° from [10−1]": "over 50", "along b": "over 50"}, "hole_density_of_states_mass_mₑ": 8.9, "effective_density_of_valence_states_at_300_K_per_cm3": 6.6e+20, "valence_top_at": "zone-boundary point k = (0, 0.5, 0)", "distance_to_the_next_valence_band_of_its_spin_eV": 0.17, "distance_to_the_valence_top_of_the_other_spin_eV": 1.72}, "ground_state": {"method": "r²SCAN+rVV10", "program": "dft", "energy_above_hull_meV_per_atom": 93, "magnetic_order": "ferromagnetic", "kind_of_order_is_decided_in_this_method": false}, "notes_on_the_results": {"notes": ["The valence band comes within 0.02 eV of its top at Γ too.", "Holes, whose edge lies at the zone-boundary point k = (0, 0.5, 0): 10.4 mₑ at 6° from [101], 77 at 8° from [10−1] and 250 along b, with a harmonic mean of 26.5. Their band comes within 0.02 eV of that edge at Γ, where the gap counts as direct. Their density-of-states mass, that of one band with both spins which would hold as many carriers as all their valleys do, is 8.88 mₑ. At the edge's own wavevector, the next band of its spin lies 0.27 eV lower. Among the states within 0.1 eV of the edge, that vertical distance falls to about 0.17 eV. The other spin's edge lies about 1.72 eV lower.", "The gap of these bands, 1.03 eV, is well under HSE06's, 2.22, so their edges may be other states than the real ones, or have other shapes.", "The remaining notes are on the crystal's structure and ground state.", "The magnetic order is undecided, since the lowest states are too close to rank with confidence.", "The gap depends on the order: in r²SCAN+rVV10 and on the same k-points, another state, with opposed spins and no net moment, has a gap that is 0.07 eV wider."], "on_the_method": {"known_error": "We have no test on magnets or on bands as narrow as its holes', whose masses depend strongly on the functional, and whose real carriers often hop as small polarons."}}, "run_times": {"this_property": ["r²SCAN+rVV10 single point with band energies, 6 runs (12 atoms, 120 k-points, spin-polarised): from 42 s (bands at 40 k-points) to 2.9 min (bands at 320 k-points) on 16 vCPUs, summing to 12 min.", "BoltzTraP2, band interpolation and Boltzmann transport (12 atoms, 6 bands, 557 irreducible k-points): 15 s on 4 vCPUs (Intel Xeon).", "Together these used 3.1 vCPU-hours."]}}